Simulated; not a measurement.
{"formula": "MnPt2Zn6", "space_group": "C2/m", "property": "relaxed structure and formation energy", "method": {"name": "r²SCAN", "program": "our DFT code", "known_error": "On magnetic metals in our tests, it missed measured formation enthalpies by 0.08 eV per atom and volumes by 2% on average. Its competing phases and elements may have used any of our builds. Put on one zero, their energies agreed within 0.13 meV per atom in nine of ten, but about one magnetic run in fifty ended in another state."}, "notes": ["A learned potential took the relaxation's first steps, and DFT finished it. No distortion of lower symmetry was looked for, except any that an order of spins or orbitals brings, so the crystal may be unstable against one.", "The values with spin–orbit coupling rest on a further run, with no atom moved and the spins started along c. All the others leave it out. In our tests on six compounds, our DFT code and VASP differed by 0.01 eV per atom on average in the coupling's effect on the formation energy.", "The hull is built from a list of measured and predicted phases of these elements, in the same method. Most of those were relaxed by a learned potential and then loosely by DFT, which in a few left the potential's cell as it was.", "In our tests the cohesive energies of 22 transition metals missed by 0.4 eV per atom on average, and a compound carries its elements' errors in proportion.", "The states at the Fermi level are averaged over about 0.1 eV.", "A label such as Zn1 counts that element's sites, in the structure's order.", "The formation energy is relative to antiferromagnetic δ-Mn (lower in r²SCAN than its usual form), fcc Pt and hcp Zn.", "Our list of phases has no other structure of this formula, so none was compared.", "r²SCAN can give a metal moments that are too large, or that the real one lacks, and can choose the wrong order."], "structure": {"cell": {"a": 11.617, "b": 3.826, "c": 6.083, "beta": 109.09}, "sites": [["Mn", "2a", 0, 0, 0], ["Pt", "4i", 0.4389, 0, 0.6703], ["Zn", "4i", 0.1052, 0, 0.663], ["Zn", "4i", 0.2226, 0, 0.3373], ["Zn", "4i", 0.3324, 0, 0.0018]], "relaxed_in": "r²SCAN", "before_relaxation": {"source": "a calculated one from the Alexandria database", "space_group": "C2/m", "cell": {"a": 11.892, "b": 3.852, "c": 6.12, "beta": 109.59}, "sites": [["Mn", "2a", 0, 0, 0], ["Pt", "4i", 0.4383, 0, 0.6697], ["Zn", "4i", 0.1045, 0, 0.6654], ["Zn", "4i", 0.2216, 0, 0.3363], ["Zn", "4i", 0.3348, 0, 0.0026]]}}, "values": {"formation_energy_eV_per_atom": -0.361, "energy_above_hull_meV_per_atom": 64, "cohesive_energy_eV_per_atom": 2.96, "band_gap_eV": 0.0, "states_at_fermi_level_per_eV_per_atom": 0.26, "unenhanced_sommerfeld_coefficient_mJ_per_K2_per_mol_of_atoms": 0.62, "density_g_per_cm3": 10.88, "volume_Å3_per_atom": 14.2, "magnetic_order": "ferromagnetic", "kind_of_order_is_decided_in_this_method": true, "net_moment_μB_per_formula_unit": 4.3, "formation_energy_with_spin_orbit_eV_per_atom": -0.348, "band_gap_with_spin_orbit_eV": 0.0, "states_at_fermi_level_with_spin_orbit_per_eV_per_atom": 0.27, "dimensions_of_bonding": 3, "is_polar": false, "nearest_neighbours_Å": {"Zn–Zn": 2.6, "Pt–Zn": 2.66, "Mn–Pt": 2.69}, "neighbours": {"Mn": "4 Pt at 2.69 Å and 8 Zn (2 at 2.71 and 6 at 2.73 Å) [cuboctahedron]", "Pt": "9 Zn at 2.66 to 2.75 Å, 2 Mn at 2.69 Å and 1 Pt at 2.87 Å [cuboctahedron]", "Zn1": "7 Zn at 2.60 to 2.77 Å, 1 Mn at 2.71 Å and 4 Pt (2 at 2.71 and 2 at 2.73 Å) [cuboctahedron]", "Zn2": "3 Pt (1 at 2.66 and 2 at 2.67 Å), 8 Zn at 2.68 to 2.77 Å and 1 Mn at 2.73 Å [cuboctahedron]", "Zn3": "2 Pt at 2.69 and 2.75 Å, 8 Zn at 2.70 to 2.77 Å and 2 Mn at 2.73 Å [cuboctahedron]"}, "shortest_distances_of_other_pairs_Å": {"Mn–Mn": 3.83}, "lowest_mixture_of_other_formulas": [{"formula": "MnPtZn2", "space_group": "Pmmn", "share_of_atoms": 0.444, "formation_energy_eV_per_atom": -0.493, "structure_is_from": "OQMD"}, {"formula": "Pt2Zn11", "space_group": "I-43m", "share_of_atoms": 0.289, "formation_energy_eV_per_atom": -0.306, "structure_is_by_analogy": true}, {"formula": "PtZn3", "space_group": "I4/mmm", "share_of_atoms": 0.267, "formation_energy_eV_per_atom": -0.441, "structure_is_from": "the Materials Project"}], "energy_above_that_mixture_meV_per_atom": 64}, "run_times": {"relaxation_and_ground_state": ["The learned potential PET-OMat, first guess at the structure, which DFT may not use (9 atoms): 17 s on 4 vCPUs (Intel Xeon).", "Our DFT code, r²SCAN single point (9 atoms, 72 k-points, spin-polarised): 11 s on 4 vCPUs (AMD EPYC).", "Our DFT code, r²SCAN single point, 15 runs (spin-polarised): from 8 s (9 atoms, 360 k-points, light settings) to 98 s (36 atoms, 216 k-points) on 16 vCPUs, summing to 6.4 min.", "Our DFT code, r²SCAN relaxation, 7 runs (spin-polarised): from 23 s (9 atoms, 288 k-points, 5 steps) to 2.3 min (18 atoms, 432 k-points, 5 steps) on 16 vCPUs, summing to 7.4 min.", "Our DFT code, r²SCAN single point with band energies (9 atoms, 864 k-points, bands at 465 k-points, spin-polarised): 33 s on 16 vCPUs (AMD EPYC).", "Our DFT code, r²SCAN single point with density of states (9 atoms, 240 k-points, 1,920-point k-mesh for the density of states, spin-polarised): 19 s on 16 vCPUs (AMD EPYC).", "Our DFT code, r²SCAN+SOC single point with density of states (9 atoms, 240 k-points, 1,920-point k-mesh for the density of states): 82 s on 16 vCPUs (AMD EPYC).", "Together these used 4.3 vCPU-hours."]}}